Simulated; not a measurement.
{"formula": "CuAl0.125Ga0.875Te2", "space_group": "I-42d", "property": "random alloy", "of": {"alloy": "CuAl1-xGaxTe2", "x": 0.875}, "method": {"name": "r²SCAN+rVV10 on a special quasirandom cell of 96 atoms, at 0 K and without the entropy of mixing; the gap is HSE06's without spin–orbit coupling, self-consistent on one k-point, plus what a dense mesh adds in the end members, and with degenerate band edges averaged", "program": "The DFT code, and icet 4.0 for the arrangement", "known_error": "In our tests on 14 alloys of tetrahedral semiconductors, the gap (with spin–orbit coupling, where that was calculated) was on average 0.2 eV narrower than the measured one (mostly at low temperature); and six alloys' interaction parameters lay on average 0.03 eV from those fitted to phase diagrams, usually above."}, "notes": ["A point with no name holds a band edge of an end member, and in the alloy may lie on a valley's slope.", "In our tests two codes' mixing energies differed by up to 1.3 meV per atom, which here would be 0.05 eV in the interaction parameter.", "The cell holds only 3 Al atoms, so it is a rough stand-in for a random alloy, above all for the bowing.", "The distances are means over each shared site's 4 nearest atoms.", "The formation energy is relative to fcc Cu, α-Ga, fcc Al and trigonal Te.", "Coordinates of k are in the reciprocal axes of the conventional cell."], "structure": {"cell": {"a": 6.002, "c": 11.956}, "sites": [["Cu", "4a", 0, 0, 0], [{"Al": 0.125, "Ga": 0.875}, "4b", 0, 0, 0.5], ["Te", "8d", 0.2386, 0.25, 0.125]], "relaxed_in": "r²SCAN+rVV10", "starting_structure": "one between the relaxed CuAlTe2 and CuGaTe2, both begun in the structure of CuAlTe2, which is a calculated one from the Materials Project"}, "values": {"band_gap_eV": 1.45, "band_gap_with_spin_orbit_eV": 1.27, "gap_type": "direct", "valence_top_at": "Γ", "conduction_bottom_at": "Γ", "gaps_to_the_conduction_edge_at_other_points_eV": {"zone-boundary point k = (0.5, 0.5, 0)": 1.59, "near k = (0.06, 0, 1)": 1.78}, "bowing_at_this_x_eV": 0.5, "end_members_gaps_in_this_structure_eV": {"CuAlTe2": 2.27, "CuGaTe2": 1.39}, "mixing_energy_meV_per_atom": 0.2, "interaction_parameter_eV_per_shared_site": 0.007, "formation_energy_eV_per_atom": -0.329, "density_g_per_cm3": 5.91, "volume_Å3_per_atom": 26.92, "volume_above_vegards_law_percent": 0.0, "mean_nearest_neighbour_distances_Å": {"Al–Te": 2.63, "Ga–Te": 2.64}}, "ground_state": {"method": "r²SCAN+rVV10", "program": "dft", "energy_above_hull_meV_per_atom": 0}, "notes_on_the_results": {"notes": ["The gap with spin–orbit coupling is HSE06's, less the 0.18 eV that the coupling takes from r²SCAN+rVV10's gap in this cell.", "The structure is the supercell's average, in CuAlTe2's symmetry, and the atoms lie up to 0.01 Å from its sites. A learned potential took the relaxation's first steps, and DFT finished it."]}, "run_times": {"this_property": ["r²SCAN+rVV10 single point, 4 runs (8 atoms): from 4 s (32 k-points) to 13 s (96 k-points) on 4 vCPUs (AMD EPYC), summing to 31 s.", "r²SCAN+rVV10 relaxation (8 atoms, 75 k-points, 5 steps): 21 s on 4 vCPUs (AMD EPYC).", "r²SCAN+rVV10 single point with band energies, 3 runs (8 atoms): from 8 s (75 k-points, bands at 30 k-points) to 10 s (75 k-points, bands at 49 k-points) on 4 vCPUs (AMD EPYC), summing to 26 s.", "r²SCAN+rVV10+SOC single point with band energies, 2 runs (8 atoms): 22 s (12 k-points, bands at 3 k-points) and 31 s (32 k-points, bands at 9 k-points) on 4 vCPUs (AMD EPYC).", "r²SCAN+rVV10+SOC single point with band energies (8 atoms, 32 k-points, with a search for the band edges over many further k-points): 13 s on 16 vCPUs (AMD EPYC).", "The learned potential PET-MAD, first guess at the structure, which DFT may not use (8 atoms): 11 s on 4 vCPUs (AMD EPYC).", "r²SCAN+rVV10 single point, 4 runs (8 atoms): from 11 s (96 k-points) to 17 s (256 k-points) on 4 vCPUs (AMD EPYC), summing to 59 s.", "r²SCAN+rVV10 relaxation (8 atoms, 5×5×5 k-mesh, 5 steps): 19 s on 4 vCPUs (AMD EPYC).", "r²SCAN+rVV10 relaxation (96 atoms, 2×2×2 k-mesh, 4 steps): 1.7 min on 16 vCPUs (AMD EPYC).", "r²SCAN+rVV10 single point with band energies, 3 runs (8 atoms): from 7 s (12 k-points, bands at 3 k-points) to 28 s (147 k-points, bands at 70 k-points) on 4 vCPUs (AMD EPYC), summing to 47 s.", "r²SCAN+rVV10 single point with band energies (96 atoms, 1 k-point, bands at 7 k-points): 1.7 min on 16 vCPUs (AMD EPYC).", "The learned potential PET-MAD, relaxations of the shaken end members, with the choice of their supercell (96 atoms): 57 s on 4 vCPUs (AMD EPYC).", "HSE06 single point with band energies, 2 runs (8 atoms, bands at 3 k-points): 37 s (12 k-points) and 43 s (75 k-points) on 16 vCPUs (AMD EPYC).", "HSE06 single point with band energies, 2 runs (8 atoms, bands at 3 k-points): 21 s (12 k-points) and 32 s (75 k-points) on 16 vCPUs (AMD EPYC).", "icet and the learned potential PET-MAD, search for a special quasirandom structure, and its relaxation to start DFT from (96 atoms): 39 s on 4 vCPUs (AMD EPYC).", "r²SCAN+rVV10+SOC single point with band energies (8 atoms, 12 k-points, bands at 3 k-points): 29 s on 4 vCPUs (AMD EPYC).", "r²SCAN+rVV10+SOC single point with band energies (96 atoms, 1 k-point, bands at 1 k-point): 2.4 min on 16 vCPUs (AMD EPYC).", "HSE06 single point with unfolded bands (96 atoms, 1 k-point, bands at 3 k-points): 66 min on 32 vCPUs (AMD EPYC).", "Together these used 38 vCPU-hours.", "Of these, the runs added for a random alloy's supercell (methods run: r²SCAN+rVV10, a learned potential, HSE06, r²SCAN+rVV10+SOC) used 38 vCPU-hours.", "A calculation may also rest on runs that weren't added for it.", "Its runs, timed or not, include those on its pure end members."]}}